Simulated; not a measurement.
{"molecule": "WF4", "what": "The cross section and rate for the ionisation of tungsten tetrafluoride by electrons, with its polarisability, in the gas", "formula": "F4W", "about": "Each species is calculated as one molecule in vacuum, in its lowest form found. Molecules are chosen to fill series, and some have never been made.", "series": ["The ions of MF4, in the gas", "The ions of WF3X, in the gas", "The ions of WX4, in the gas", "The ions of WHₙF4, in the gas", "The ions of WH₄₋ₙFₙ, in the gas", "The ions of WFₙ, in the gas", "The ions of WF4Clₙ, in the gas", "The ions of WF₄₋ₙClₙ, in the gas", "The ions of WF₄₋ₙ(NH2)ₙ, in the gas", "The ions of WF₄₋ₙ(OH)ₙ, in the gas"], "method": {"structure": "The lowest form found of the neutral, a singlet, from starts that the learned potential OrbMol-v2 proposed. It was relaxed in ωB97X-D3(BJ), in PySCF.", "cross_section": "The binary-encounter-Bethe (BEB) model of Kim and Rudd (Phys. Rev. A 50, 3954), a formula with no fitted constant, on the binding and kinetic energies of Hartree–Fock orbitals from PySCF 2.15.1. Those are in def2-TZVP. The level with the largest share (99%) of the orbital that ωB97X-D3(BJ)'s ion lacks is moved to ωB97M-V's vertical ionisation energy, as is any that lies above that, and the others keep Hartree–Fock's energies, which are often too deep. The rates depend strongly on those levels, so they're rougher than the peak. It's the total over all the ions that a collision gives, but leaves out excitation followed by autoionisation. Orbitals of like energies are listed together. Atoms beyond Ne have that basis uncontracted, and SBKJC core potentials, after Huo and Kim (Chem. Phys. Lett. 319, 576). Ionisation from those cores is left out.", "on_G₀W₀'s_levels": "The same sum, on ωB97X-D3(BJ)'s orbitals in that basis, with their binding energies from PySCF's G₀W₀ (density-fitted, by analytic continuation), and with no level moved. Each estimates a band of the photoelectron spectrum, without spin–orbit coupling, though beyond about 20 eV a real band often breaks up into satellites. Levels that DFT puts deeper than 40 eV only keep DFT's energies, and are marked so. A level's make-up is Löwdin's, in the free atoms' orbitals.", "dipole_and_polarisability": "ωB97M-V without its VV10 term, in PySCF, with all electrons in x2c-TZVPPall and diffuse functions. The polarisability is the electronic part alone, from the dipole in small static fields."}, "checks_against_measurements": ["On 1 measured peak cross section of a transition metal's compound, BEB on Hartree–Fock's levels is off by 0.30 Å² (2.0%), but that is too few to judge. BEB on G₀W₀'s levels is off by 9.7%.", "The rates, and the cross sections away from the peak, aren't checked.", "On 23 measured first photoelectron bands of transition metals' compounds (mostly closed shells), G₀W₀ is off by a mean of 0.25 eV (2.6%) and at most 0.7 eV, which passes the limit of 5% that was set beforehand. Their deeper levels aren't checked.", "On 16 measured polarisabilities (of hydrides, halides, three metallocenes and OsO4), ωB97M-V is off by a mean of 0.31 Å³ (3.6%), which passes the limit of 6% that was set beforehand, as do its trends. It had no case like this one, so this counts as unchecked."], "vertical_ionisation_energy_eV": {"ωB97M-V": 10.1, "PBE0-D3(BJ)": 9.85, "r²SCAN-D4": 9.6, "B2GP-PLYP-D3(BJ)": 9.9, "CCSD(T)": 10.0}, "Hartree–Fock_orbitals_[binding_eV,kinetic_eV,electrons]": [[11.3, 43.4, 2, "moved to the ionisation energy"], [17.8, 89.5, 2], [18.3, 86.2, 6], [18.8, 83.4, 6], [19.3, 76.7, 4], [20.7, 70.7, 2], [21.1, 79.6, 2], [21.6, 79.0, 2], [42.9, 109.0, 4], [44.1, 104.0, 4], [57.9, 50.5, 2], [59.1, 50.6, 4], [99.0, 37.0, 2], [716.5, 1013.4, 8]], "BEB_cross_section_Å²": {"12 eV": 0.206, "15 eV": 0.519, "20 eV": 1.11, "30 eV": 3.33, "50 eV": 5.76, "70 eV": 6.84, "100 eV": 7.39, "200 eV": 6.86, "500 eV": 4.58, "1000 eV": 2.93}, "its_peak": {"eV": 116, "Å²": 7.43}, "BEB_rate_coefficient_for_Maxwellian_electrons_m³_per_s": {"kT = 2 eV": {"value": 9.2e-17, "with_the_methods'_highest_and_lowest_ionisation_energies": [9.2e-17, 1.3e-16]}, "kT = 3 eV": {"value": 7.3e-16, "with_the_methods'_highest_and_lowest_ionisation_energies": [7.3e-16, 9.1e-16]}, "kT = 5 eV": {"value": 5.2e-15, "with_the_methods'_highest_and_lowest_ionisation_energies": [5.2e-15, 5.8e-15]}, "kT = 10 eV": {"value": 3.3e-14, "with_the_methods'_highest_and_lowest_ionisation_energies": [3.3e-14, 3.5e-14]}}, "on_G₀W₀'s_levels": {"G₀W₀_levels_[binding_eV,kinetic_eV,electrons,make-up]": [[9.6, 40.7, 2, "67% W 5d, 26% W 6s"], [15.4, 92.3, 2, "100% F 2p"], [16.0, 88.2, 6, "98% F 2p"], [16.5, 84.8, 6, "97% F 2p"], [17.1, 75.9, 4, "82% F 2p"], [18.3, 68.1, 2, "75% F 2p, 25% W 5d"], [18.4, 81.0, 2, "85% F 2p"], [19.0, 79.8, 2, "77% F 2p"], [36.8, 111.0, 4, "96% F 2s"], [37.8, 104.9, 4, "84% F 2s"], [51.9, 50.7, 2, "99% W 5p", "DFT's"], [53.3, 50.1, 4, "95% W 5p", "DFT's"], [88.6, 37.4, 2, "98% W 5s", "DFT's"], [675.0, 1012.9, 8, "100% F 1s", "DFT's"]], "BEB_cross_section_Å²": {"10 eV": 0.0497, "12 eV": 0.309, "15 eV": 0.662, "20 eV": 1.91, "30 eV": 4.62, "50 eV": 7.36, "70 eV": 8.51, "100 eV": 9.01, "200 eV": 8.15, "500 eV": 5.35, "1000 eV": 3.4}, "its_peak": {"eV": 107, "Å²": 9.02}, "BEB_rate_coefficient_for_Maxwellian_electrons_m³_per_s": {"kT = 2 eV": 1.4e-16, "kT = 3 eV": 1.1e-15, "kT = 5 eV": 7.6e-15, "kT = 10 eV": 4.6e-14}, "agreement": "Its first level, at 9.59 eV, is 4% below ωB97M-V's vertical ionisation energy without its spin–orbit shift. Its peak is 21% above that on Hartree–Fock's levels, and its rate at kT = 3 eV is 51% above theirs."}, "in_ωB97M-V": {"dipole_moment_D": 0.0, "mean_polarisability_Å³": 6.34}, "atoms_in_ωB97X-D3(BJ)_Å": "W 0.000 0.000 0.000; F 0.046 -1.754 -0.523; F 0.422 1.773 0.176; F 0.827 -0.402 1.583; F -1.296 0.383 -1.235", "run_times": ["ωB97X-D3(BJ) relaxations of a neutral species, with its vibrations, and its single points in four functionals and with spin–orbit coupling, and its ions at that structure, its Hartree–Fock orbitals and its dipole in small fields, in PySCF (5 atoms): 669 s on 4 vCPUs (AMD EPYC).", "ωB97X-D3(BJ) single points of a neutral and its cation, with the neutral's Hartree–Fock orbitals and G0W0 levels, in PySCF (5 atoms): 21 s on 4 vCPUs (AMD EPYC)."]}